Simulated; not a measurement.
{"formula": "Rh3Sb2Te2", "space_group": "P2_1/c", "property": "Bader charges", "method": {"name": "r²SCAN, with Bader's analysis of the density", "program": "our DFT code", "known_error": "In our tests on over 100 crystals, our DFT code's and VASP's mean charges of an element differed by 0.01 e in the median, and by about 0.3 e at most, in perchlorates, where our DFT code's match a calculation with all the electrons."}, "notes": ["Sites are numbered by element in the order of the structure's list, and are given only where an element's atoms differ by 0.05 e or more.", "A Bader charge is not an oxidation state: in a salt it's usually smaller, and in an alloy it also counts how the atoms share the space.", "Our own script averages the atoms' charges, and gives any maximum of the density on a bond between two like atoms of a non-metal or metalloid to those atoms.", "Electrons between the atoms, as in an electride, count as an atom's unless the density has a maximum there.", "The values leave out spin–orbit coupling."], "structure": {"cell": {"a": 6.902, "b": 6.763, "c": 6.87, "beta": 108.72}, "sites": [["Rh", "2a", 0, 0, 0], ["Rh", "4e", 0.2701, 0.0248, 0.7417], ["Sb", "4e", 0.3798, 0.1508, 0.1214], ["Te", "4e", 0.1303, 0.6632, 0.8746]], "relaxed_in": "r²SCAN", "starting_structure": "a calculated one from the Alexandria database"}, "values": {"mean_charges_e": {"Rh": -0.37, "Sb": 0.52, "Te": 0.03}, "charges_of_unlike_sites_e": {"Rh1": -0.29, "Rh2": -0.4}, "mean_basin_volumes_Å3": {"Rh": 18.2, "Sb": 23.2, "Te": 25.3}}, "ground_state": {"method": "r²SCAN", "program": "our DFT code", "energy_above_hull_meV_per_atom": 79, "magnetic_order": "none"}, "run_times": {"this_property": ["Our DFT code, r²SCAN single point with Bader charges (14 atoms, 280 k-points): 34 s on 16 vCPUs (Intel Xeon)."]}}